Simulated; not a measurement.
{"formula": "In2PaNbO8", "space_group": "Cmmm", "property": "Bader charges", "method": {"name": "r²SCAN, with Bader's analysis of the density", "program": "our DFT code", "known_error": "In our tests on over 100 crystals, our DFT code's and VASP's mean charges of an element differed by 0.01 e in the median, and by about 0.3 e at most, in perchlorates, where our DFT code's match a calculation with all the electrons."}, "notes": ["A Bader charge is not an oxidation state: in a salt it's usually smaller, and in an alloy it also counts how the atoms share the space.", "Our own script averages the atoms' charges, and gives any maximum of the density on a bond between two like atoms of a non-metal or metalloid to those atoms.", "The values leave out spin–orbit coupling.", "The remaining notes are on the crystal's structure and ground state.", "Few compounds of Pa have been made, so a missing competing phase is likelier than usual.", "Where empty 5f levels set the gap, that in r²SCAN can be far narrower than a hybrid functional's, and we haven't tested it against measurement.", "With spin–orbit coupling a gap in r²SCAN is usually too narrow, so it needn't be nearer the real one than the gap without."], "values": {"mean_charges_e": {"In": 2.03, "Pa": 2.99, "Nb": 2.89, "O": -1.24}, "mean_basin_volumes_Å3": {"In": 11.7, "Pa": 15.9, "Nb": 9.1, "O": 13.8}}, "structure": {"cell": {"a": 6.847, "b": 6.957, "c": 6.664}, "sites": [["In", "4k", 0, 0, 0.2606], ["Pa", "2b", 0.5, 0, 0], ["Nb", "2c", 0.5, 0, 0.5], ["O", "4g", 0.1934, 0, 0], ["O", "4h", 0.211, 0, 0.5], ["O", "8n", 0, 0.3139, 0.2702]], "relaxed_in": "r²SCAN", "starting_structure": "a calculated one from the Alexandria database"}, "ground_state": {"method": "r²SCAN", "program": "our DFT code", "energy_above_hull_meV_per_atom": 32, "magnetic_order": "none"}, "run_times": {"this_property": ["Our DFT code, r²SCAN single point with Bader charges (12 atoms, 256 k-points): 29 s on 4 vCPUs (Intel Xeon)."]}}